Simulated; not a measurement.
{"formula": "BaF2", "space_group": "Fm-3m", "property": "the elastic constants, and the bulk, shear and Young's moduli, in a hybrid", "method": {"name": "small strains in a hybrid, starting from the crystal as relaxed in r²SCANh", "program": "dft", "run_in": "r²SCANh", "as_run": ["The DFT code strained the relaxed crystal in r²SCANh. Its stresses are corrected for a coarse k-mesh by runs of r²SCAN."], "in_general": "The crystal is strained slightly along each independent direction, in the hybrid that relaxed it and its own magnetic order. Each cell's atoms are relaxed on a coarse k-mesh, and r²SCAN's change of stress on a fine one corrects for that, except in a magnetic or correlated insulator, or where a strain nearly closes r²SCAN's gap. The moduli are Hill's means at 0 K. The DFT code relaxes the crystal and each strained cell's atoms, and gives the stresses. Our own scripts combine them and fit the constants."}, "notes": ["The DFT code strained the relaxed crystal in r²SCANh. Its stresses are corrected for a coarse k-mesh by runs of r²SCAN."], "values": {"bulk_modulus_in_GPa": 62, "shear_modulus_in_GPa": 26, "Young's_modulus_in_GPa": 68}, "structure": {"cell": {"a": 6.187}, "sites": [["Ba", "4a", 0, 0, 0], ["F", "8c", 0.25, 0.25, 0.25]], "relaxed_in": "r²SCANh", "starting_structure": "a measured one from the Crystallography Open Database"}, "notes_on_the_results": {"notes": ["Elastic constants in GPa (atoms relaxed under strains of about 1%): C₁₁ = 95.4, C₁₂ = 45.1, C₄₄ = 26.6.", "A polycrystal, by Hill's mean: bulk modulus 61.8 GPa, shear modulus 26.0 GPa, Young's modulus 68.4 GPa, Poisson's ratio 0.32.", "Held at the hybrid's lattice and not its own, and with its atoms relaxed, r²SCAN gives a bulk modulus of 62.2 GPa and a shear modulus of 25.7 GPa."]}, "run_times": {"this_calculation": ["r²SCAN relaxation in a fixed cell for the elastic constants, 3 runs (3 atoms, 7×7×7 k-mesh): from 2 s (1 step) to 6 s (3 steps) on 4 vCPUs (AMD EPYC), summing to 14 s.", "r²SCANh relaxation in a fixed cell for the elastic constants, 2 runs (3 atoms, 4×4×4 k-mesh, 1 step): 6 s each on 16 vCPUs (AMD EPYC).", "r²SCAN single point for the elastic constants, 4 runs (3 atoms): from 1 s (4×4×4 k-mesh) to 2 s (7×7×7 k-mesh) on 4 vCPUs (AMD EPYC), summing to 6 s.", "Together these used 4.5 vCPU-minutes."]}}